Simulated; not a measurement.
{"formula": "RbHgIrF6", "space_group": "P312", "property": "refractive index and optical absorption", "method": {"name": "r²SCAN by independent particles, moved to HSE06's gap, without excitons, local fields, phonons or spin–orbit coupling", "program": "dft", "known_error": "In our tests on 54 crystals with direct gaps over 1.2 eV, it missed the refractive index measured below the gap by 3% on average, while Abbe numbers were about a quarter too high, and absorption near the edge was often only half the measured."}, "notes": ["If p, d or f levels of Hg and Ir form a band edge, spin–orbit coupling mixes them, which can brighten a weak or forbidden transition, though not one that parity forbids, and can shrink the spread between polarisations.", "The onsets share the error of HSE06's gap. We have no test on such crystals, and in our tests on nine compounds of Pd, Pt or Ir without moments, none an oxide, fluoride or chloride, HSE06 missed the measured gap by 0.3 eV on average, either way.", "The remaining notes are on the crystal's structure and ground state.", "In our tests on compounds of Rh, Ir, Pd, Pt or Au with oxygen or a halogen, the gap in r²SCAN was typically 30 to 50% narrower than HSE06's, which may itself be too wide.", "With spin–orbit coupling a gap in r²SCAN is usually too narrow, so it needn't be nearer the real one than the gap without."], "caution": "Some of these results are doubtful; see the notes after them.", "values": {"refractive_index_at_long_wavelengths": 1.73, "electronic_permittivity": 3.01, "refractive_index_at_589_nm": 2.0, "refractive_index_at_589_nm_by_polarisation": {"across c": 2.19, "along c": 1.55}, "birefringence_at_long_wavelengths": 0.296, "birefringence_at_589_nm": 0.636, "abbe_number": null, "onset_of_direct_absorption_at_1_per_μm_eV": 2.3, "onset_above_band_gap_eV": 0.09, "onset_of_direct_absorption_at_10_per_μm_eV": 2.55, "direct_absorption_at_589_nm_per_μm": 0, "efficiency_of_an_ideal_solar_cell_0.5_μm_thick_by_direct_absorption_percent": 14.0}, "structure": {"cell": {"a": 5.971, "c": 5.59}, "sites": [["Rb", "1a", 0, 0, 0], ["Hg", "1d", "1/3", "2/3", 0.5], ["Ir", "1f", "2/3", "1/3", 0.5], ["F", "6l", 0.386, 0.0447, 0.6865]], "relaxed_in": "r²SCAN", "starting_structure": "a calculated one from the Alexandria database"}, "ground_state": {"method": "r²SCAN", "program": "dft", "energy_above_hull_meV_per_atom": 52, "magnetic_order": "none"}, "notes_on_the_results": {"notes": ["Every transition is moved up by 1.11 eV, which makes the least direct gap 2.29 eV, as in HSE06. The band gap in HSE06 is 2.20 eV, and without phonons nothing is absorbed between the two.", "The transition across r²SCAN's least direct gap, at Γ, is weak: its Kane energy 2|p|²/m is 0.19 eV, as a mean over polarisations (0.28 across c and 0.00 along c). That is summed over the 2 transitions within about 0.03 eV of the lowest. No transition at that point up to 3.0 eV higher has a mean Kane energy of 1 eV.", "Some polarisation reaches 1 per μm at 2.29 eV, but from 3.32 to 4.38 eV none does, and only at 4.64 eV do they all. By axis, it is first reached at 2.29 eV across c and 4.64 eV along c. In between, the strongest absorption falls back to 0.00 per μm, at 3.46 eV.", "Up to 9 eV, the mean ε₂, smoothed by 0.1 eV, has peaks of 6.5 at 2.9 eV, 0.17 at 4.6 eV and 2.3 at 7.2 eV.", "The mean index rises by 0.4925 from 656 to 486 nm, for an Abbe number of 2.0, which doesn't count, since the crystal absorbs at or near those wavelengths.", "Sunlight (AM1.5G) offers 10.6 mA/cm² above the band gap of 2.20 eV, of which a film 500 nm thick on a mirror, with no reflection at its front, absorbs 8.0 by direct transitions. With only the radiative loss of a perfect absorber with that gap, a film's efficiency would be 14.0%.", "Spin–orbit coupling, which is left out, narrows the least direct gap by 0.40 eV, and may move the onsets by as much. The absorption at 589 nm could then be much stronger. A solar cell's efficiency could be far from this one.", "A weaker band lies below the main absorption, and the onset at 1 per μm may be either's."]}, "run_times": {"this_property": ["HSE06 single point (9 atoms, 96 k-points): 19 s on 16 vCPUs (Intel Xeon).", "r²SCAN single point with independent-particle optics (9 atoms, 5×5×5 k-mesh, 84 bands, k·p interpolation between the k-points): 46 s on 4 vCPUs (Intel Xeon).", "r²SCAN single point with independent-particle optics (9 atoms, 5×5×5 k-mesh, 1 k-point for the optics, 19 empty bands): 19 s on 4 vCPUs (Intel Xeon).", "Together these used 9.4 vCPU-minutes."]}}